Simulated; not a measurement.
{"formula": "CaHfNi2Al4", "space_group": "Amm2", "property": "electric field gradients and quadrupole couplings", "method": {"name": "r²SCAN", "program": "our DFT code", "known_error": "In our tests on 74 crystals, 83 quadrupole couplings of various elements lay typically 10% from the measured ones, and within 25% four times in five, though small ones can be far off."}, "notes": ["The gradients are for atoms at rest. Vzz is the tensor's principal value of largest size. A coupling is the size of eQVzz/h, for the isotope's tabulated quadrupole moment Q (Stone, IAEA, INDC(NDS)-0833, 2021). A site's number counts its element's sites in the structure's order.", "Spin–orbit coupling is left out, which can move the gradients at and beside Hf. In our tests it moved some heavy elements' by next to nothing, and Bi's in Bi₂Se₃ by over half."], "caution": "Some of these results are doubtful; see the notes after them.", "structure": {"cell": {"a": 6.771, "b": 3.996, "c": 9.761}, "sites": [["Ca", "2a", 0, 0, 0], ["Hf", "2b", 0.5, 0, 0.1267], ["Ni", "2a", 0, 0, 0.2769], ["Ni", "2b", 0.5, 0, 0.8521], ["Al", "4c", 0.2037, 0, 0.715], ["Al", "4c", 0.3085, 0, 0.4104]], "relaxed_in": "r²SCAN", "starting_structure": "a calculated one from the Open Quantum Materials Database"}, "values": {"sites": {"Ca": {"Vzz_1e21_V_per_m2": -2.39, "asymmetry": 0.84, "isotope": "43Ca", "quadrupole_coupling_size_MHz": 2.36, "highest_NQR_line_MHz": 0.467}, "Hf": {"Vzz_1e21_V_per_m2": -23.1, "asymmetry": 0.61, "isotope": "177Hf", "quadrupole_coupling_size_MHz": 1881, "highest_NQR_line_MHz": 387}, "Ni1": {"Vzz_1e21_V_per_m2": 2.65, "asymmetry": 0.35, "isotope": "61Ni", "quadrupole_coupling_size_MHz": 10.4, "highest_NQR_line_MHz": 5.31}, "Ni2": {"Vzz_1e21_V_per_m2": 2.77, "asymmetry": 0.31, "isotope": "61Ni", "quadrupole_coupling_size_MHz": 10.8, "highest_NQR_line_MHz": 5.5}, "Al1": {"Vzz_1e21_V_per_m2": 2.11, "asymmetry": 0.15, "Vzz_axis": "along c", "isotope": "27Al", "quadrupole_coupling_size_MHz": 7.47, "highest_NQR_line_MHz": 2.23}, "Al2": {"Vzz_1e21_V_per_m2": 1.77, "asymmetry": 0.08, "Vzz_axis": "along c", "isotope": "27Al", "quadrupole_coupling_size_MHz": 6.28, "highest_NQR_line_MHz": 1.88}}}, "ground_state": {"method": "r²SCAN", "program": "our DFT code", "energy_above_hull_meV_per_atom": 61, "magnetic_order": "none"}, "notes_on_the_results": {"notes": ["By Löwdin's projections, Al1's p orbital along the axis of Vzz holds 0.74 electrons, and the two across it 0.85 each on average; Al2's p orbital along the axis of Vzz holds 0.78 electrons, and the two across it 0.84 each on average. These counts move charge from anions to cations, so they compare only between sites with like neighbours, and to about 0.03 electron. In our tests an imbalance of under 0.2 electron followed the gradient poorly.", "The gradient at Ni1 and Ni2 is less sure than the known error says. In our repeats of gradients over 0.3 × 10²¹ V/m² that passed our other checks, our DFT code's and VASP's sizes differed by over a quarter at 17 of 48 sites of Ni and 12 of 44 of Ir, against 4% of all others.", "At Ca, Hf, Ni1 and Ni2, a coarser mesh of k-points may change the gradient by up to a quarter, or by 0.04 × 10²¹ V/m² where it is small.", "Where the asymmetry is near 1, Vzz's sign and axis say little."]}, "run_times": {"this_property": ["Our DFT code, r²SCAN single point with electric field gradients, 2 runs (8 atoms): 26 s (1,470 k-points) and 42 s (2,916 k-points) on 16 vCPUs (AMD EPYC).", "Our DFT code, r²SCAN single point (8 atoms, 750 k-points): 59 s on 4 vCPUs (AMD EPYC).", "Together these used 22 vCPU-minutes."]}}